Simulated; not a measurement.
{"formula": "NpPu2N3", "space_group": "Immm", "property": "Mössbauer parameters", "of": {"nucleus": "237Np"}, "method": {"name": "r²SCAN", "program": "dft", "known_error": "In our tests its isomer shifts missed 6 measured ones by 6 mm/s on average, of a range of 92."}, "notes": ["The parameters are for atoms at rest. They are calculated with harder PAW data than usual. Velocities are for the γ ray of 59.54 keV. The coupling is eQVzz, for the ground level's tabulated quadrupole moment Q of +3886 mb (Stone, IAEA, INDC(NDS)-0833, 2021).", "The isomer shift is against NpAl₂, from the density at the nucleus by a straight line that is fitted to the measured shifts of 6 sites. So few sites, of which only one is in a metal, make the known error itself unsure. The one of Np(VI) was missed by 16 mm/s when it was left out of the fit. We haven't compared this nucleus's calculated couplings with measured ones.", "Spin–orbit coupling is left out, which can move the gradients at and beside Np and Pu. In our tests it moved some heavy elements' by next to nothing, and Bi's in Bi₂Se₃ by over half.", "The gradients are those of the magnetic state, whose order, uneven filling of the orbitals or slight distortion can give a site a gradient or an asymmetry that the structure's symmetry forbids.", "The remaining notes are on the crystal's structure and ground state.", "A partly filled 5f shell has several states in r²SCAN, and a calculation can end in one that is up to 0.1 eV per atom above the lowest, with another gap and another ranking of the magnetic orders. In our tests, r²SCAN's volumes for metals with moments on uranium, plutonium or americium ran from 6% too small to 15% too large.", "The ground state's moments on neptunium and plutonium are the spins alone, without the orbital moments that spin–orbit coupling brings. The real moments on neptunium and plutonium, and their order, may be quite different, and in many such metals they vanish.", "DFT can miss strong correlation in the 5f bands of neptunium and plutonium, so the real states at the Fermi level may be quite different.", "r²SCAN can give a metal moments that are too large, or that the real one lacks, and can choose the wrong order."], "caution": "The crystal's structure or ground state is in some doubt; see the notes after the results.", "structure": {"cell": {"a": 3.501, "b": 4.951, "c": 10.525}, "sites": [["Np", "2a", 0, 0, 0], ["Pu", "4i", 0, 0, 0.3319], ["N", "2d", 0.5, 0, 0.5], ["N", "4j", 0.5, 0, 0.1608]], "relaxed_in": "r²SCAN", "starting_structure": "a calculated one from the Alexandria database"}, "values": {"sites": {"Np": {"isomer_shift_mm_per_s": -5, "quadrupole_coupling_mm_per_s": null}}}, "ground_state": {"method": "r²SCAN", "program": "dft", "energy_above_hull_meV_per_atom": 6, "magnetic_order": "antiferromagnetic"}, "notes_on_the_results": {"notes": ["At Np the calculation gives a quadrupole coupling eQVzz of −15.44 mm/s, from Vzz = −7.89 along a and η = 0.49, with Vzz in 10²¹ V/m².", "No quadrupole coupling is given as a value, since the f shell may be partly filled, and this calculation can't be relied on for which of its orbitals are filled.", "No hyperfine field is given, since at Np it usually comes mostly from the 5f electrons' orbital moment, which needs spin–orbit coupling.", "The remaining notes are on the crystal's structure and ground state.", "Spin–orbit coupling takes the ground state's density of states at the Fermi level from 0.71 to 0.95 per eV per atom. So large a change may come from a sharp peak, and is then unreliable."]}, "run_times": {"this_property": ["r²SCAN single point with electric field gradients, 2 runs (12 atoms, spin-polarised, 800 eV cutoff): 2.1 min (480 k-points) and 8.3 min (1,050 k-points) on 16 vCPUs."]}}